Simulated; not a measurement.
{"formula": "La3Cu3As4", "space_group": "I-43d", "property": "band gap", "method": {"name": "HSE06, without phonons or spin–orbit coupling, but for the values that name the coupling", "program": "dft", "known_error": "In our tests on 80 compounds of Cu or Ag, HSE06 missed the measured gap by 0.35 eV on average, and was usually too narrow."}, "values": {"band_gap_eV": 0.91, "gap_type": "direct", "valence_top_at": "Γ", "conduction_bottom_at": "Γ", "least_direct_gap_eV": 0.91, "band_gap_with_spin_orbit_eV": 0.86}, "structure": {"cell": {"a": 9.44}, "sites": [["La", "12a", 0.375, 0, 0.25], ["Cu", "12b", 0.875, 0, 0.25], ["As", "16c", 0.0751, 0.0751, 0.0751]], "relaxed_in": "r²SCAN", "starting_structure": "a calculated one from the Open Quantum Materials Database"}, "ground_state": {"method": "r²SCAN", "program": "dft", "energy_above_hull_meV_per_atom": 106, "band_gap_eV": 0.72, "magnetic_order": "none"}, "notes_on_the_results": {"notes": ["The gap with spin–orbit coupling is HSE06's, less the 0.05 eV that the coupling takes from the gap in r²SCAN on this structure."]}, "run_times": {"this_property": ["HSE06 single point (20 atoms, 32 k-points): 43 s on 16 vCPUs (AMD EPYC).", "r²SCAN+SOC single point with band energies (20 atoms, 32 k-points, with a search for the band edges over many further k-points): 1.8 min on 16 vCPUs (AMD EPYC).", "Together these used 40 vCPU-minutes.", "Of these, the runs added for a study of the band edges with spin–orbit coupling (methods run: r²SCAN+SOC) used 29 vCPU-minutes.", "A calculation may also rest on runs that weren't added for it."]}}